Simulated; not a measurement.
{"step": "Ru(acac)3* → Ru(acac)2* + acac*", "covered_by": "CO*, 10 in the cell, or 5.9 a nm²", "abbreviations": {"acac": "acetylacetonate, C5H7O2"}, "face": "Ru(10-15)", "about": "Part of a network of reactions for the thermal atomic layer deposition of Ru on itself. The slab was cut from the crystal at rev-vdW-DF2's lattice (a = 2.711, c = 4.276 Å), and is 7.2 Å thick, with its lowest 50% of atoms held. It has narrow (0001) terraces, between steps of both close-packed sorts. In rev-vdW-DF2's tests of this slab with Cl, CO and an adatom, a finer k-mesh than the energies' moved an energy of adsorption by up to 0.01 eV (0.6%), a wider cell (where the site was the same) by 0.01 eV (0.6%), and more held layers by 0.13 eV (7.0%), where the percentages are of those energies' mean size.", "method": "Plane-wave PAW DFT in our DFT code. rev-vdW-DF2 made the structures and vibrations, from starts that learned potentials proposed, and r²SCAN+rVV10, optB88-vdW and RPBE are single points on those structures. optB88-vdW is close kin to rev-vdW-DF2, so their agreement shows little. RPBE has no dispersion, so it binds large fragments too weakly, to the slab and to each other. A star marks what is adsorbed. Energies are electronic, with no zero-point energy unless they say so. PET-MAD ran with D3 dispersion. The slab is Ru100, with its lowest 50 atoms held, in a cell of 1.69 nm² by 27.5 Å, with a dipole correction. Its k-mesh is 2×2 shifted for structures and 2×2 shifted for energies, which are extrapolated from a Gaussian smearing of 0.2 eV. Each energy had a search for lower electronic states. rev-vdW-DF2's also tested for a magnet, and the other methods have spin only where it found one. In a bond or a structure the slab's atoms are marked (s) and the layer's (l), and z is from the slab's highest atom under the layer alone. Atoms count as bonded within 1.22 times the sum of their covalent radii plus 0.1 Å, and hollows of different stacking aren't told apart. Wavenumbers are with the slab held still, so by the reduced mass the stretch of a bond to one of its atoms is too low, by up to about half where that atom is much the lighter. The layer is held still too, so the stretch of a heavy atom's bond to one of its light atoms can be several times too low. The layer's copies are spectators, and whatever the equation names is added to them. Every structure has that same count, which stay whole on the slab but are arranged anew, and its energy is taken against the layer alone, as its own search arranged it, which needn't be the lowest way. What is added can squeeze the spectators into the rest of a small cell, which can cost more than on a wide face at this coverage. Only a metal atom that is added, bare or in a complex, may bond to spectators, and not if one of its ligands is their like. Any other bond to one counts as another species, and so as another step. Whether such a layer would form, or last at a process's temperature, isn't tested here. Each reactant and product is at its lowest found, in a cell of its own with the whole layer. But Ru(acac)3* was sought by landing the free molecule, so a lower form may lie behind a barrier. A path may pass through such a form, and the values still count from the given one.", "the_layer_alone_in_rev-vdW-DF2": {"copies_by_their_bonds": {"C to 2 Ru": 10}}, "search": "The learned potential PET-MAD began 32 scans, tried tops in 64 further arrangements of the spectators, and refined the lowest. A further search put DFT's top on the clean face among the spectators. DFT tried only the lowest few paths, and a lower one may exist. Moves between sites, of the spectators too, are taken to be faster than the step.", "known_errors": ["Against 15 barriers of small molecules on Ru, Rh, Ir and NiAl, derived from measurements (three are those of functionals that match molecular beams, one of them RPBE), the mean absolute error was 0.41 eV (46% of the mean size) in rev-vdW-DF2, 0.50 (55%) in r²SCAN+rVV10, 0.35 (39%) in optB88-vdW and 0.16 (18%) in RPBE. On average rev-vdW-DF2 put the 7 from the gas 0.56 eV (77%) too low, the 5 splittings on the surface 0.29 eV (31%) too low and the 3 recombinations 0.28 eV (22%) too high. In rev-vdW-DF2, 29 differences between them of over 0.2 eV (0.87 on average) were 58% off, and 86% had the right sign. So rev-vdW-DF2 missed our pass mark (0.2 eV and 25%, with differences under 50% off and 85% right in sign). RPBE met it. Trends between faces are barely tested. No measured case had a halogen, a precursor or a large ligand, or was on Mo or a silicide.", "In all 26 whole reactions that were checked against tabulated enthalpies (of metal halides, carbonyls and RuO₄), all four methods put the way from the gaseous precursor to the film too far uphill, by a mean 1.6 to 1.9 eV a molecule (47% to 57% of the mean size). Their spread doesn't show this error, and how it's shared among the steps is unknown.", "That check is of clean faces. Among spectators only two values were checked, water's binding among O on Ru and CO's barrier to burning among O on Rh (with 0.44 of a layer, against the measured 0.5), and the mean absolute error was 0.18 eV (20% of the mean size) in rev-vdW-DF2, 0.33 (37%) in r²SCAN+rVV10, 0.18 (21%) in optB88-vdW and 0.27 (30%) in RPBE. These are too few for a pass.", "A lower arrangement may exist. A fragment that is no step's reactant has seldom had such a start.", "Of 161 random states and tops on covered faces, a search twice as long from another seed found one lower by over 0.1 eV for 29 (18%), by 1.12 eV at most, and only a higher one for 25. It found one for 1 of the 2 that had none.", "In 14 random cases with no spin in the narrower cells, VASP's r²SCAN+rVV10 gave the saddles' heights over their two ends within 0.008 eV of this program's on average (1.0% of their mean size), and 0.04 eV at worst."], "outcome": "The top is a saddle that was converged on DFT's forces, with a negative curvature along its mode. DFT relaxations from its two sides gave the structures before and after it. Those could stop at 0.05 eV/Å, so either may be a shelf and no true minimum.", "top_above_the_reactants_eV": {"covered": {"rev-vdW-DF2": 0.26, "r²SCAN+rVV10": 0.42}, "clean": {"rev-vdW-DF2": 0.64, "r²SCAN+rVV10": 0.67, "optB88-vdW": 0.75, "RPBE": 0.97}}, "top_above_the_free_molecule_eV": {"covered": {"rev-vdW-DF2": -3.88, "r²SCAN+rVV10": -4.77, "optB88-vdW": -3.89, "RPBE": 2.6, "range": "7.37 eV, 195% of their mean size (0.89 eV without RPBE)", "signs": "differ, but only by RPBE's"}, "clean": {"rev-vdW-DF2": -4.96, "r²SCAN+rVV10": -5.76, "optB88-vdW": -4.88, "RPBE": -0.48}}, "rise_of_the_top_from_the_clean_face_eV": {"rev-vdW-DF2": 1.08, "r²SCAN+rVV10": 0.99, "optB88-vdW": 0.99, "RPBE": 3.08, "range": "2.09 eV, 136% of their mean size (0.09 eV without RPBE)", "signs": "agree"}, "rates": {"about": "By transition-state theory, at kT/h over the highest in free energy of the top and the two sides, with no tunnelling, diffusion or count of equivalent paths. Where two fragments meet, a constant is per site, and is to be multiplied by both coverages. The adsorbate's atoms vibrate harmonically on a rigid slab, with imaginary modes and those under 50 cm⁻¹ raised to that, which understates the entropy of what is loosely bound. They leave out the layer's own vibrations and the entropy of its arrangements. The products apart have no energy here, so no rise to them is counted.", "°C": [200, 300, 400], "forward": {"rev-vdW-DF2_zero_point_change_to_the_top_eV": 0.02, "rev-vdW-DF2_prefactor_over_the_top_at_300_°C_per_s": "1.6e+13", "log10_rate_constant_per_s": {"rev-vdW-DF2": [10.2, 10.8, 11.2], "r²SCAN+rVV10": [8.5, 9.3, 10.0], "optB88-vdW": [11.1, 11.5, 11.8], "RPBE": [11.0, 11.5, 11.8], "range": [2.6, 2.2, 1.8], "range_without_RPBE": [2.6, 2.2, 1.8]}}, "from_the_gas": {"about": "Of an ideal gas that is trapped at every collision, and then either leaves or takes this step, on 15 sites a nm². It assumes a free way to where the path begins, which may be a ready hole in the layer, so the real chance may be orders of magnitude lower.", "collisions_per_site_and_s_at_10_Pa": [4000.0, 3700.0, 3400.0], "log10_chance_per_collision_if_the_way_in_is_free": {"rev-vdW-DF2": [0.0, 0.0, 0.0], "r²SCAN+rVV10": [0.0, 0.0, 0.0], "optB88-vdW": [0.0, 0.0, 0.0], "RPBE": [-38.6, -33.7, -30.3], "range": [38.6, 33.7, 30.3], "range_without_RPBE": [0.0, 0.0, 0.0]}}}, "in_rev-vdW-DF2": {"apart": {"Ru(acac)3*": "Ru to 3 Ru; O to 1 Ru (×5); C to 1 Ru (×6); H to 1 Ru"}, "along_the_path": {"before": {"eV_against_the_top_on_the_structures_mesh": -0.29, "parting_Ru1–O43_Å": 2.21, "bonded": "Ru to 3 Ru; O to 1 Ru (×5); C to 1 Ru (×5)"}, "top": {"eV_against_the_top_on_the_structures_mesh": 0.0, "parting_Ru1–O43_Å": 2.8, "bonded": "Ru to 5 Ru; O to 1 Ru (×5); C to 1 Ru (×5)"}, "after": {"eV_against_the_top_on_the_structures_mesh": -0.02, "parting_Ru1–O43_Å": 2.97, "bonded": "Ru to 5 Ru; O to 1 Ru (×5); C to 1 Ru (×5)"}}, "at_the_top": {"bonds_to_the_slab_Å": {"Ru1–Ru(s)": [2.69, 2.76, 2.83, 3.03, 3.04], "O15–Ru(s)": [2.04], "C20–Ru(s)": [2.16], "O21–Ru(s)": [2.11], "C22–Ru(s)": [2.31], "C24–Ru(s)": [2.4], "O29–Ru(s)": [2.15], "O35–Ru(s)": [2.13], "C36–Ru(s)": [2.17], "C38–Ru(s)": [2.3], "O43–Ru(s)": [2.02]}, "own_bonds_Å": {"C2–C6": 1.51, "Ru1–O7": 2.05, "C6–O7": 1.28, "C6–C8": 1.4, "C8–C10": 1.39, "C10–C11": 1.49, "Ru1–O15": 2.11, "C10–O15": 1.31, "C16–C20": 1.51, "Ru1–O21": 2.17, "C20–O21": 1.42, "C20–C22": 1.47, "C22–C24": 1.43, "C24–C25": 1.5, "Ru1–O29": 2.12, "C24–O29": 1.38, "C30–C34": 1.5, "C34–O35": 1.25, "C34–C36": 1.46, "C36–C38": 1.46, "C38–C39": 1.5, "C38–O43": 1.34}, "bader_charge_e": -1.01, "bader_charges_e": {"Ru1": 0.92, "C2": 0.02, "C6": 0.75, "O7": -1.07, "C8": -0.01, "C10": 0.66, "C11": 0.02, "O15": -1.09, "C16": 0.03, "C20": 0.34, "O21": -0.96, "C22": -0.12, "C24": 0.47, "C25": 0.04, "O29": -1.02, "C30": 0.01, "C34": 0.87, "O35": -1.09, "C36": -0.15, "C38": 0.54, "C39": 0.03, "O43": -1.03}, "work_function_eV": {"the_layer_alone": 6.59, "with_it": 4.43}, "wavenumbers_cm-1": "67i 52 68 79 84 93 97 104 110 114 121 126 136 162 177 178 180 187 191 197 211 221 223 227 237 243 248 254 269 275 282 296 305 321 356 369 373 387 421 423 453 468 493 496 511 530 547 556 587 591 626 645 649 666 771 779 803 812 867 877 900 920 930 937 971 986 990 992 995 999 1000 1003 1004 1007 1013 1047 1140 1141 1179 1181 1202 1224 1257 1260 1328 1333 1337 1343 1346 1350 1352 1355 1383 1400 1405 1408 1409 1413 1417 1418 1420 1421 1422 1432 1440 1493 1536 1547 2865 2914 2921 2937 2951 2953 2979 2990 3000 3005 3026 3027 3031 3031 3047 3049 3054 3079 3079 3090 3122", "to_the_nearest_spectators_Å": ["H32–O(l) 2.23", "H27–C(l) 2.66", "C34–O(l) 2.82"], "structure_Å": "Ru1 0.00 0.00 0.91; C2 -0.49 -0.32 5.23; H3 -0.54 0.39 6.06; H4 0.28 -1.08 5.46; H5 -1.45 -0.86 5.15; C6 -0.16 0.35 3.93; O7 -0.18 -0.42 2.91; C8 0.16 1.72 3.91; H9 0.14 2.25 4.85; C10 0.56 2.43 2.79; C11 1.02 3.85 2.92; H12 2.12 3.89 2.96; H13 0.60 4.32 3.82; H14 0.72 4.43 2.03; O15 0.59 1.91 1.59; C16 -3.70 0.50 2.75; H17 -3.99 1.50 2.39; H18 -4.58 0.01 3.18; H19 -2.94 0.64 3.54; C20 -3.13 -0.32 1.62; O21 -2.13 0.38 0.90; C22 -2.82 -1.73 1.90; H23 -3.47 -2.16 2.67; C24 -1.60 -2.46 1.73; C25 -1.20 -3.46 2.77; H26 -2.04 -3.99 3.21; H27 -0.49 -4.19 2.35; H28 -0.67 -2.90 3.56; O29 -0.52 -2.05 0.99; C30 6.08 -0.38 3.29; H31 5.27 -0.17 4.02; H32 6.78 0.45 3.28; H33 6.57 -1.31 3.61; C34 5.45 -0.58 1.95; O35 5.60 0.29 1.06; C36 4.58 -1.75 1.79; H37 4.91 -2.61 2.37; C38 3.15 -1.51 1.89; C39 2.32 -2.45 2.73; H40 2.20 -1.99 3.73; H41 2.79 -3.43 2.83; H42 1.32 -2.57 2.29; O43 2.66 -0.27 1.76; Ru(s) 0.57 -0.93 -1.63; Ru(s) -0.71 1.46 -1.65; Ru(s) -2.05 -0.68 -0.92; Ru(s) 2.44 0.04 -0.23; Ru(s) 1.19 2.54 -0.26; Ru(s) -4.50 -0.63 -0.02; Ru(s) -3.20 -3.02 0.02; Ru(s) -0.76 -3.10 -0.88; Ru(s) 5.05 0.01 -0.98; Ru(s) 3.82 -2.23 -0.19; O(l) 7.39 2.48 2.57; C(l) -1.34 -6.58 1.56; O(l) 8.09 -1.32 1.28"}}, "notes": ["In RPBE the reactant lies above the free molecule at this structure, so barriers and rates from that state mean little there."], "doubts": ["The barrier to getting through the layer from the gas has no estimate here, and may be what limits this step."], "run_times": ["a search for a fragment's layers with the learned potential PET-MAD (170 atoms): 7,143 s on 16 vCPUs (AMD EPYC).", "anneals by molecular dynamics, and relaxations with a learned potential, and not DFT (120 atoms): 60 s on one shared H100.", "relaxations with a learned potential, and not DFT (120 atoms): 2 s on one shared H100.", "rev-vdW-DF2 relaxation of a slab in our DFT code, 4 runs (120 atoms): 551 to 918 s each on 16 vCPUs (AMD EPYC, Intel Xeon).", "rev-vdW-DF2 single point on a slab in our DFT code, with a search for lower electronic states, 4 runs (120 to 163 atoms): 62 to 1,564 s each on 16 vCPUs (AMD EPYC, Intel Xeon).", "a search for a fragment's poses with the learned potential PET-MAD (143 atoms): 3,993 s on 16 vCPUs (Intel Xeon).", "a search for a step's saddles with the learned potential PET-MAD, 3 runs (143 to 163 atoms): 1,452 to 5,153 s each on 16 vCPUs (AMD EPYC, Intel Xeon).", "a search for a fragment's poses among spectators with the learned potential PET-MAD (163 atoms): 2,916 s on 16 vCPUs (Intel Xeon).", "rev-vdW-DF2 search for a saddle and its ends in our DFT code, with the learned potential PET-MAD choosing the steps, 3 runs (163 atoms): 3,635 to 6,224 s each on 16 vCPUs (AMD EPYC, Intel Xeon).", "r²SCAN+rVV10 single point on a slab in our DFT code, with a search for lower electronic states, 2 runs (120 to 163 atoms): 522 to 716 s each on 16 vCPUs (Intel Xeon).", "optB88-vdW single point on a slab in our DFT code, with a search for lower electronic states, 2 runs (120 to 163 atoms): 140 to 168 s each on 16 vCPUs (Intel Xeon).", "RPBE single point on a slab in our DFT code, with a search for lower electronic states, 2 runs (120 to 163 atoms): 72 to 77 s each on 16 vCPUs (AMD EPYC, Intel Xeon).", "rev-vdW-DF2 force constants of an adsorbate by finite differences in our DFT code, 8 runs (163 atoms): 1,420 to 5,935 s each on 16 vCPUs (AMD EPYC, Intel Xeon)."]}